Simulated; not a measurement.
{"formula": "VW4Ir5", "space_group": "P4/mmm", "property": "magnetic ground state among collinear orders", "method": {"name": "r²SCAN", "program": "dft", "known_error": "On metals of V to Ni other than oxides and halides in our tests, it told rightly whether a magnet has a net moment or is an antiferromagnet in 82 of 96, made strong magnets' net moments 14% too large on average, and gave moments to 13 of 22 that have no magnetic order. Its competing phases and elements may have used any of our builds. Put on one zero, their energies agreed within 0.13 meV per atom in nine of ten, but about one magnetic run in fifty ended in another state."}, "notes": ["The moments are spins alone, and a site's is that within a sphere whose radius is about 0.4 of its atom's shortest bond.", "The values with spin–orbit coupling rest on a further run, with no atom moved and the spins started along c. All the others leave it out.", "Plain r²SCAN's moments in the antiferromagnetic metals that we tested were about right where the measured ones are large, but 1 to 2 μB too high where those are about 2 μB or less. Plain r²SCAN also gives moments, small or large, to many metals that have no magnetic order."], "caution": "Some of these results are doubtful; see the notes after them.", "values": {"magnetic_order": "antiferromagnetic", "kind_of_order_is_decided_in_this_method": true, "net_moment_μB_per_formula_unit": 0.0, "site_moments_μB": {"V": [0.43, -0.43]}, "with_spin_orbit": {"sizes_of_spin_moments_μB": {"V": 0.42}}, "without_it_on_the_same_k_points": {"sizes_of_spin_moments_μB": {"V": 0.43}}, "list_of_orders": [{"order": "the ground state's order (spins opposed in 3/4 of the V–V pairs at 2.76 Å and none at 19.28 Å)", "energy_meV_per_magnetic_atom": -59}, {"order": "parallel spins (0.2 μB on V) with another filling of the orbitals", "energy_meV_per_magnetic_atom": -30}, {"order": "spins opposed in none of the V–V pairs at 2.76 Å and all at 19.28 Å (0.8 μB on V)", "energy_meV_per_magnetic_atom": -6.5}, {"order": "parallel spins (0.2 μB on V)", "energy_meV_per_magnetic_atom": 0}]}, "structure": {"cell": {"a": 2.757, "c": 19.276}, "sites": [["V", "1a", 0, 0, 0], ["W", "2g", 0, 0, 0.1956], ["W", "2g", 0, 0, 0.3985], ["Ir", "1d", 0.5, 0.5, 0.5], ["Ir", "2h", 0.5, 0.5, 0.0949], ["Ir", "2h", 0.5, 0.5, 0.297]], "relaxed_in": "r²SCAN", "starting_structure": "a calculated one from the Alexandria database"}, "ground_state": {"method": "r²SCAN", "program": "dft", "energy_above_hull_meV_per_atom": 18}, "notes_on_the_results": {"notes": ["By their coarse meshes of k-points, the list's energies can be several meV off.", "Spins are opposed in 3/4 of the V–V pairs at 2.76 Å and in half at 3.90 Å. The spins form (210) layers 1.2 Å apart, two up and two down.", "This is the lowest state found from ten collinear starts. The list's distances and energies, per V, are from rougher runs with fewer k-points, on the structure relaxed from parallel spins. With the two compared states relaxed and with the full k-points, this state lies 7.5 meV per V below the state that is the list's zero. The list leaves out further states, from +5.7 up.", "In its magnetic order, a distortion shifts atoms by up to 0.01 Å, which is averaged out in the structure that is given."]}}